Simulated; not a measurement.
{"formula": "ZrCr2", "space_group": "Fd-3m", "property": "the elastic constants, and the bulk, shear and Young's moduli", "method": {"name": "small strains, starting from the crystal as relaxed in optB86b-vdW", "program": "VASP 6.6.1", "run_in": "optB86b-vdW", "as_run": ["VASP strained the relaxed crystal, in optB86b-vdW."], "in_general": "The cell is strained slightly along each independent direction, its atoms are relaxed, and the elastic constants are read from the stresses, in the ground state's own method and magnetic order. The moduli are Hill's means for a dense polycrystal at 0 K. They say how a perfect crystal gives at first, and nothing of when it yields or breaks. Our DFT code, VASP or ABINIT gives the forces and stresses, and our own scripts fit the constants to them. Outside our DFT code they also relax the atoms, and they correct VASP's stress for its cutoff."}, "notes": ["VASP strained the relaxed crystal, in optB86b-vdW."], "structure": {"origin_choice": 2, "cell": {"a": 7.086}, "sites": [["Zr", "8a", 0.125, 0.125, 0.125], ["Cr", "16d", 0.5, 0.5, 0.5]], "relaxed_in": "optB86b-vdW", "starting_structure": "a measured one from the Crystallography Open Database"}, "values": {"bulk_modulus_in_GPa": 188, "shear_modulus_in_GPa": 53, "Young's_modulus_in_GPa": 146}, "notes_on_the_results": {"notes": ["Elastic constants in GPa (atoms relaxed under strains of about 2%): C₁₁ = 255, C₁₂ = 155, C₄₄ = 56.0.", "A polycrystal, by Hill's mean: bulk modulus 188 GPa, shear modulus 53.4 GPa, Young's modulus 146 GPa, Poisson's ratio 0.37."]}, "run_times": {"this_calculation": ["The learned potential PET-OMat, finite-difference Hessian to precondition DFT's relaxation, 2 runs (6 atoms): 7 s each on 4 vCPUs (Intel Xeon).", "VASP, optB86b-vdW relaxation in a fixed cell for the elastic constants, 2 runs (6 atoms, 14×14×14 k-mesh): 7.2 min (3 steps) and 8.4 min (2 steps) on 16 vCPUs (AMD EPYC).", "Together these used 4.2 vCPU-hours."]}}